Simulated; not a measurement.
{"formula": "C20H8O6", "space_group": "I4_1md", "property": "spin–orbit splittings at the band edges", "method": {"name": "r²SCAN with spin–orbit coupling", "program": "dft", "known_error": "In our tests on 11 semiconductors with no atom heavier than tellurium, r²SCAN's split-off energies were typically 5% under the measured ones (in Carrier and Wei, arXiv:cond-mat/0403409), while its gaps are usually too narrow, and its spin splittings have had only one test against measurement (Sakano et al., arXiv:1205.3005)."}, "notes": ["The bands, and so the gap, were made self-consistent with spin–orbit coupling, with no atom moved.", "Coordinates of k are in the reciprocal axes of the conventional cell."], "caution": "The crystal's structure or ground state is in some doubt; see the notes after the results.", "structure": {"cell": {"a": 10.635, "c": 12.569}, "sites": [["C", "8b", 0, 0.0629, 0], ["C", "8b", 0, 0.0631, 0.1985], ["C", "8b", 0, 0.1222, 0.3084], ["C", "8b", 0, 0.1363, 0.0995], ["C", "16c", 0.063, 0.1862, 0.717], ["C", "16c", 0.0633, 0.3876, 0.6139], ["C", "16c", 0.1356, 0.2922, 0.6716], ["H", "8b", 0, 0.1175, 0.9273], ["H", "8b", 0, 0.2243, 0.308], ["H", "16c", 0.1191, 0.1133, 0.7546], ["O", "8b", 0, 0.2513, 0.0988], ["O", "16c", 0.1991, 0.2492, 0.4357]], "relaxed_in": "r²SCAN+rVV10", "starting_structure": "a measured one from the Crystallography Open Database"}, "values": {"r²SCAN_gap_without_the_coupling_eV": 1.68, "r²SCAN_gap_with_the_coupling_eV": 1.68, "valence_top_at": "zone-boundary point k = (0.5, 0, 0.5)", "conduction_bottom_at": "near k = (0.33, 0.33, 0)", "valence_spin_splitting_meV": 0, "valence_spin_splitting_coefficient_α_eV_Å": "under 0.05", "conduction_spin_splitting_meV": 1}, "ground_state": {"method": "r²SCAN+rVV10", "program": "dft", "energy_above_hull_meV_per_atom": 374, "magnetic_order": "none"}, "notes_on_the_results": {"notes": ["Without the coupling, neither edge is a threefold level that lies clear of the other bands, so no split-off energy is given.", "Spins at the valence edge: the band's two branches lie within 1 meV of each other. Near the zone-boundary point k = (0.5, 0, 0.5) they have no splitting that is linear in k, or one with a coefficient under 0.05 eV Å. The fit gives about 0.005, which is too small to be resolved here.", "Spins at the conduction edge: the band's two branches lie 1.1 meV apart. The edge lies 0.139 Å⁻¹ from the zone-boundary point k = (0.5, 0.5, 0), where time reversal makes them meet, and 18 meV lower than the band there. That is more than the splitting, so the edge has been moved by something else, and no linear coefficient describes it.", "The remaining notes are on the crystal's structure and ground state.", "Its volume ends 5% smaller than in the measured structure from which it began. The calculation leaves out thermal and zero-point expansion.", "In our tests on crystals of molecules, so narrow a gap in r²SCAN+rVV10 was typically 25 to 40% narrower than HSE06's, which may itself be too narrow."]}, "run_times": {"this_property": ["r²SCAN single point (68 atoms, 16 k-points): 19 s on 4 vCPUs (AMD EPYC).", "r²SCAN single point (68 atoms, 75 k-points): 15 s on 16 vCPUs (AMD EPYC).", "r²SCAN single point with band energies, 3 runs (68 atoms, 16 k-points): from 15 s (bands at 26 k-points) to 37 s (bands at 27 k-points) on 16 vCPUs, summing to 70 s.", "r²SCAN+SOC single point with band energies (68 atoms, 16 k-points, with a search for the band edges over many further k-points): 1.8 min on 16 vCPUs (AMD EPYC).", "Together these used 52 vCPU-minutes."]}}